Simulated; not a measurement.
{"formula": "GdI2Br", "space_group": "C2/m", "property": "one free layer's structure and bands, and the energy to peel it off the crystal", "method": {"name": "r²SCAN+rVV10, with HSE06 for the gap that is marked so", "program": "dft", "known_error": "Layers with moments or a Hubbard U are all but untested against measurement, and in our tests of r²SCAN+rVV10 on others its exfoliation energies lay within the wide scatter of measurements for three crystals and 35% under the one measurement for a fourth, the gaps of 11 monolayers were on average a fifth narrower than tunnelling spectra give on a substrate (which itself narrows them), and the ionisation energies of three dichalcogenides were within 0.15 eV of the usual values on a substrate, so that with the narrow gaps their affinities came out 0.4 to 0.6 eV too large, while wide-gap BN's ionisation energy was 1.5 eV too small. Those tests were all without HSE06."}, "notes": ["Here k is in the reciprocal vectors of the layer's cell.", "The layer's other figures leave out spin–orbit coupling.", "The free layer keeps the order of spins that it has within the crystal, and no other was tried.", "The shortest contact between the crystal's layers is I–I.", "The layer was relaxed with about 14 Å of vacuum between its images, keeping its symmetry, and wasn't tested for distortions or unstable vibrations. Its cell is converged to about 0.3% by its stress, with any steps made between relaxations in fixed cells.", "The space group and the ground state are the bulk crystal's, as are the sizes of the errors in the later notes, though their warnings about the method hold for the layer too.", "The remaining notes are on the crystal's structure and ground state.", "The gap of a halide in r²SCAN+rVV10 is typically 25 to 35% too narrow, by our tests.", "With spin–orbit coupling a gap in r²SCAN+rVV10 is usually too narrow, so it needn't be nearer the real one than the gap without.", "r²SCAN+rVV10 can choose the wrong magnetic order, or give one to a crystal that really has none."], "caution": "Some of these results are doubtful; see the notes after them.", "values": {"exfoliation_energy_meV_per_Å2": 9.7, "exfoliation_energy_meV_per_atom": 58, "exfoliation_energy_from_a_better_stacking_meV_per_Å2": 10.3, "layer_band_gap_eV": 2.82, "layer_gap_is_direct": true, "layer_valence_top_at": "k = (0.5, −0.5)", "layer_conduction_bottom_at": "k = (0.5, −0.5)", "layer_band_gap_hse06_eV": 4.1, "layer_band_gap_with_spin_orbit_eV": 2.49, "layer_ionisation_energy_eV": 6.99, "layer_electron_affinity_eV": 4.18, "layer_magnetic_order": "antiferromagnetic", "layer_thickness_between_outermost_nuclei_Å": 3.58, "layer_strain_when_freed_percent": {"least": 0.3, "greatest": 0.4}, "layer_spacing_in_the_crystal_Å": 6.91, "shortest_contact_between_layers_Å": 4.17}, "structure": {"free_layer": {"layer_group_in_its_standard_setting": "c2/m11", "cell": {"a": 7.413, "b": 7.413, "gamma": 118.58}, "columns": ["element", "x", "y", "height_Å", "moment_within_its_sphere_μB"], "atoms": [["Gd", 0.1635, 0.8365, 0.0, -6.98], ["Gd", 0.8365, 0.1635, 0.0, 6.98], ["I", 0.1544, 0.4982, -1.789, 0.0], ["I", 0.4982, 0.1544, -1.789, 0.0], ["I", 0.5018, 0.8456, 1.789, 0.0], ["I", 0.8456, 0.5018, 1.789, 0.0], ["Br", 0.8579, 0.8579, -1.576, 0.0], ["Br", 0.1421, 0.1421, 1.576, 0.0]], "relaxed_in": "r²SCAN+rVV10"}, "bulk_crystal": {"cell": {"a": 7.546, "b": 12.703, "c": 7.321, "beta": 109.38}, "sites": [["Gd", "4g", 0, 0.1632, 0], ["I", "8j", 0.2487, 0.1681, 0.7461], ["Br", "4i", 0.2149, 0, 0.2337]], "relaxed_in": "r²SCAN+rVV10", "starting_structure": "a calculated one, made by putting other elements into a structure from the Materials Project or the Crystallography Open Database and relaxing it with the learned potential PET-OMat"}}, "ground_state": {"method": "r²SCAN+rVV10", "program": "dft", "energy_above_hull_meV_per_atom": 18, "magnetic_order": "antiferromagnetic"}, "notes_on_the_results": {"notes": ["By an estimate from runs of rigid layers, the crystal would gain 0.6 meV/Å² by sliding its layers to another stacking.", "Where the edges lie is less sure than the gap, since other valleys may come close.", "In HSE06, by the DFT code, at the same positions and without spin–orbit coupling, the layer's gap is 4.10 eV. The crystal's gap in HSE06 is 3.64 eV.", "In the DFT code's r²SCAN+rVV10, the layer's gap is 2.49 eV with spin–orbit coupling and 2.82 eV without. The run with the coupling was started with the spins along the layer's normal."]}, "run_times": {"this_property": ["r²SCAN+rVV10 single point, 9 runs (8 atoms, spin-polarised): from 20 s to 27 s (both of those: 36 k-points) on 4 vCPUs (AMD EPYC), summing to 3.6 min.", "r²SCAN+rVV10 relaxation in a fixed cell, 4 runs (8 atoms, 9 k-points, spin-polarised, cell with vacuum): from 15 s to 20 s (both of those: 4 steps) on 16 vCPUs (AMD EPYC), summing to 66 s.", "r²SCAN+rVV10 single point with band energies, 5 runs (8 atoms, 9 k-points, spin-polarised, cell with vacuum): from 13 s (bands at 10 k-points) to 41 s (bands at 60 k-points) on 16 vCPUs, summing to 2.7 min.", "HSE06 single point with band energies (8 atoms, 12 k-points, bands at 4 k-points, spin-polarised, cell with vacuum): 2.6 min on 32 vCPUs (Intel Xeon).", "HSE06 single point with band energies (8 atoms, 3×3×3 k-mesh, bands at 4 k-points, spin-polarised): 36 s on 16 vCPUs (AMD EPYC).", "r²SCAN+rVV10+SOC single point with band energies, 2 runs (8 atoms, 9 k-points, cell with vacuum): 26 s (bands at 10 k-points) and 28 s (with a search for the band edges over many further k-points) on 16 vCPUs (AMD EPYC).", "Together these used 3.0 vCPU-hours."]}}